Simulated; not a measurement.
{"material": "amorphous La₀.₈Be₀.₂O₁.₄ on 4H-SiC", "family": "amorphous insulators on GaN and silicon carbide", "design": {"channel": "4H-SiC", "host": "La", "guest": "Be", "share": 0.2, "nitrogen": 0}, "what": "one periodic stack of amorphous La₀.₈Be₀.₂O₁.₄ and 4H-SiC(0001), with two interfaces", "formula": "Be8La32C120H24O68Si120", "method": "Quenched from the melt with the learned potential PET-MAD, and partly relaxed in r²SCAN with the channel's inner planes held. The barriers use this stack's line-up, HSE06 edges for the channel, and dielectric-dependent PBE0 edges for the vibrating glass. The channel is two mirrored halves, whose backs are capped with hydrogen and face each other across a gap.", "check_against_measurements": {"summary": "Barriers for holes were compared with 18 photoemission values from three groups, mostly of simple oxides on GaN. A change of insulator within one group's values was 0.63 eV off, against 1.03 eV for predicting no change, but among the metal oxides alone it was hardly better than predicting no change. Barriers for electrons failed the same check (1.6 eV off, no better than no change), and oxynitrides, the interface's own dipole and the other properties are unchecked.", "properties": {"barrier for holes": {"bar": "missed, with an error in a change of 0.63 eV, where 0.5 was allowed and predicting no change gives 1.03", "least_change_taken_as_resolved": "0.65 eV"}}, "failed": {"barrier for electrons": "an error in a change of 1.63 eV, against a bar of 0.50 and 1.60 for predicting no change"}}, "known_limit": "Against 12 measured cases on GaN and SiC, ten of this method's conduction edges were within about 0.8 eV, as often high as low. MgO's was about 3 eV too low, and that of an oxide of Al and Ti 1.5 eV too high. So a change in the barrier for electrons between insulators was no better than predicting none.", "caveats": ["By our own rule, a cell is partly crystallised if its cations' strongest Bragg peak is over half a perfect crystal's. Glassy ones have 0.15 to 0.4 of it, and some lie between.", "The hybrid's gaps of these glasses can miss those of real films by about 2 eV either way. Silica's is 9.9 eV against a measured 8.9 (Afanas'ev and Stesmans, 2000), and MgO's barriers on GaN are 2.3 eV for holes and 0.1 for electrons, against a measured 1.2 and 2.8 (Supardan and colleagues, 2019)."], "quench_ps": 13.8, "partly_crystallised": false, "strongest_bragg_peak_of_the_cations": 0.291, "barriers_ev": {"electrons": 0.154, "holes": 1.944}, "r2scan_gap_at_one_k_point_ev": 2.614, "largest_force_left_ev_angstrom": 0.315, "structure_from_learned_potential": {"lattice_angstrom": [[9.228, 5.328, 0.0], [-9.228, 5.328, 0.0], [0.0, 0.0, 46.41]], "sites_fractional": [["Si", 0.9947, 0.4971, 0.5916], ["Si", 0.1613, 0.8259, 0.5904], ["Si", 0.0005, 0.9969, 0.5893], ["Si", 0.1687, 0.3338, 0.593], ["Si", 0.3338, 0.6682, 0.5912], ["Si", 0.3327, 0.1627, 0.5905], ["Si", 0.5034, 0.5094, 0.5911], ["Si", 0.6721, 0.8367, 0.5884], ["Si", 0.4981, 0.997, 0.5921], ["Si", 0.6647, 0.3428, 0.5921], ["Si", 0.8339, 0.6698, 0.5892], ["Si", 0.8409, 0.1662, 0.5903], ["C", 0.1647, 0.6621, 0.5774], ["C", 0.3323, 0.9959, 0.5775], ["C", 0.1672, 0.1671, 0.578], ["C", 0.333, 0.5008, 0.5782], ["C", 0.5015, 0.8342, 0.5775], ["C", 0.4975, 0.3361, 0.5779], ["C", 0.6677, 0.6684, 0.5757], ["C", 0.8369, 0.0016, 0.5754], ["C", 0.668, 0.1699, 0.5801], ["C", 0.8321, 0.5014, 0.5772], ["C", 0.001, 0.8327, 0.5757], ["C", 0.0034, 0.3349, 0.5778], ["Si", 0.1661, 0.6654, 0.5365], ["Si", 0.3331, 0.999, 0.5365], ["Si", 0.1667, 0.1672, 0.5366], ["Si", 0.3328, 0.4998, 0.5368], ["Si", 0.4998, 0.8335, 0.5364], ["Si", 0.4997, 0.3341, 0.5367], ["Si", 0.6665, 0.6665, 0.5356], ["Si", 0.8341, 0.0005, 0.5355], ["Si", 0.6667, 0.1675, 0.5373], ["Si", 0.8331, 0.5, 0.5363], ["Si", 0.0003, 0.8332, 0.5357], ["Si", 0.0012, 0.3339, 0.5367], ["C", 0.1667, 0.5, 0.5228], ["C", 0.3333, 0.8333, 0.5228], ["C", 0.1667, 1.0, 0.5228], ["C", 0.3333, 0.3333, 0.5228], ["C", 0.5, 0.6667, 0.5228], ["C", 0.5, 0.1667, 0.5228], ["C", 0.6667, 0.5, 0.5228], ["C", 0.8333, 0.8333, 0.5228], ["C", 0.6667, 1.0, 0.5228], ["C", 0.8333, 0.3333, 0.5228], ["C", 0.0, 0.6667, 0.5228], ["C", 0.0, 0.1667, 0.5228], ["Si", 0.1667, 0.5, 0.482], ["Si", 0.3333, 0.8333, 0.482], ["Si", 0.1667, 1.0, 0.482], ["Si", 0.3333, 0.3333, 0.482], ["Si", 0.5, 0.6667, 0.482], ["Si", 0.5, 0.1667, 0.482], ["Si", 0.6667, 0.5, 0.482], ["Si", 0.8333, 0.8333, 0.482], ["Si", 0.6667, 1.0, 0.482], ["Si", 0.8333, 0.3333, 0.482], ["Si", 0.0, 0.6667, 0.482], ["Si", 0.0, 0.1667, 0.482], ["C", 0.1667, 0.6667, 0.4684], ["C", 0.3333, 0.0, 0.4684], ["C", 0.1667, 0.1667, 0.4684], ["C", 0.3333, 0.5, 0.4684], ["C", 0.5, 0.8333, 0.4684], ["C", 0.5, 0.3333, 0.4684], ["C", 0.6667, 0.6667, 0.4684], ["C", 0.8333, 0.0, 0.4684], ["C", 0.6667, 0.1667, 0.4684], ["C", 0.8333, 0.5, 0.4684], ["C", 0.0, 0.8333, 0.4684], ["C", 0.0, 0.3333, 0.4684], ["Si", 0.1667, 0.6667, 0.4277], ["Si", 0.3333, 0.0, 0.4277], ["Si", 0.1667, 0.1667, 0.4277], ["Si", 0.3333, 0.5, 0.4277], ["Si", 0.5, 0.8333, 0.4277], ["Si", 0.5, 0.3333, 0.4277], ["Si", 0.6667, 0.6667, 0.4277], ["Si", 0.8333, 0.0, 0.4277], ["Si", 0.6667, 0.1667, 0.4277], ["Si", 0.8333, 0.5, 0.4277], ["Si", 0.0, 0.8333, 0.4277], ["Si", 0.0, 0.3333, 0.4277], ["C", 1.0, 0.5, 0.4143], ["C", 0.1667, 0.8333, 0.4143], ["C", 0.0, 0.0, 0.4143], ["C", 0.1667, 0.3333, 0.4143], ["C", 0.3333, 0.6667, 0.4143], ["C", 0.3333, 0.1667, 0.4143], ["C", 0.5, 0.5, 0.4143], ["C", 0.6667, 0.8333, 0.4143], ["C", 0.5, 1.0, 0.4143], ["C", 0.6667, 0.3333, 0.4143], ["C", 0.8333, 0.6667, 0.4143], ["C", 0.8333, 0.1667, 0.4143], ["Si", 1.0, 0.5, 0.3735], ["Si", 0.1667, 0.8333, 0.3735], ["Si", 0.0, 0.0, 0.3735], ["Si", 0.1667, 0.3333, 0.3735], ["Si", 0.3333, 0.6667, 0.3735], ["Si", 0.3333, 0.1667, 0.3735], ["Si", 0.5, 0.5, 0.3735], ["Si", 0.6667, 0.8333, 0.3735], ["Si", 0.5, 1.0, 0.3735], ["Si", 0.6667, 0.3333, 0.3735], ["Si", 0.8333, 0.6667, 0.3735], ["Si", 0.8333, 0.1667, 0.3735], ["C", 0.1667, 0.6667, 0.3599], ["C", 0.3333, 0.0, 0.3599], ["C", 0.1667, 0.1667, 0.3599], ["C", 0.3333, 0.5, 0.3599], ["C", 0.5, 0.8333, 0.3599], ["C", 0.5, 0.3333, 0.3599], ["C", 0.6667, 0.6667, 0.3599], ["C", 0.8333, 0.0, 0.3599], ["C", 0.6667, 0.1667, 0.3599], ["C", 0.8333, 0.5, 0.3599], ["C", 0.0, 0.8333, 0.3599], ["C", 0.0, 0.3333, 0.3599], ["H", 0.1667, 0.6667, 0.3368], ["H", 0.3333, 0.0, 0.3368], ["H", 0.1667, 0.1667, 0.3368], ["H", 0.3333, 0.5, 0.3368], ["H", 0.5, 0.8333, 0.3368], ["H", 0.5, 0.3333, 0.3368], ["H", 0.6667, 0.6667, 0.3368], ["H", 0.8333, 0.0, 0.3368], ["H", 0.6667, 0.1667, 0.3368], ["H", 0.8333, 0.5, 0.3368], ["H", 0.0, 0.8333, 0.3368], ["H", 0.0, 0.3333, 0.3368], ["Si", 0.9974, 0.5006, 0.0003], ["Si", 0.1646, 0.8308, 0.0017], ["Si", 0.9993, 0.0033, 0.9997], ["Si", 0.1688, 0.3362, 0.0017], ["Si", 0.3323, 0.6644, 0.0025], ["Si", 0.3308, 0.1586, 0.9995], ["Si", 0.4988, 0.5017, 0.0003], ["Si", 0.6621, 0.834, 0.9991], ["Si", 0.493, 0.9952, 0.9999], ["Si", 0.6706, 0.3412, 0.9966], ["Si", 0.8337, 0.6689, 0.0003], ["Si", 0.8319, 0.1675, 0.9979], ["C", 0.165, 0.6645, 0.0142], ["C", 0.3311, 0.9973, 0.0147], ["C", 0.1678, 0.1672, 0.0131], ["C", 0.3343, 0.5002, 0.0153], ["C", 0.4982, 0.8334, 0.0144], ["C", 0.4992, 0.3321, 0.0113], ["C", 0.6662, 0.6683, 0.0128], ["C", 0.8309, 0.0004, 0.0126], ["C", 0.6635, 0.1682, 0.0107], ["C", 0.8319, 0.5012, 0.0137], ["C", 0.9991, 0.8355, 0.0135], ["C", 0.9987, 0.3333, 0.0131], ["Si", 0.1662, 0.6661, 0.0547], ["Si", 0.3333, 0.9998, 0.0548], ["Si", 0.167, 0.1665, 0.0542], ["Si", 0.3337, 0.5, 0.0552], ["Si", 0.5001, 0.8338, 0.0546], ["Si", 0.5002, 0.3329, 0.0534], ["Si", 0.6666, 0.6672, 0.054], ["Si", 0.8327, 0.0001, 0.0537], ["Si", 0.6662, 0.1674, 0.0531], ["Si", 0.8325, 0.4996, 0.0542], ["Si", 0.9996, 0.8338, 0.0543], ["Si", 0.9993, 0.3331, 0.0541], ["C", 0.1667, 0.5, 0.0677], ["C", 0.3333, 0.8333, 0.0677], ["C", 0.1667, 1.0, 0.0677], ["C", 0.3333, 0.3333, 0.0677], ["C", 0.5, 0.6667, 0.0677], ["C", 0.5, 0.1667, 0.0677], ["C", 0.6667, 0.5, 0.0677], ["C", 0.8333, 0.8333, 0.0677], ["C", 0.6667, 1.0, 0.0677], ["C", 0.8333, 0.3333, 0.0677], ["C", 0.0, 0.6667, 0.0677], ["C", 0.0, 0.1667, 0.0677], ["Si", 0.1667, 0.5, 0.1085], ["Si", 0.3333, 0.8333, 0.1085], ["Si", 0.1667, 1.0, 0.1085], ["Si", 0.3333, 0.3333, 0.1085], ["Si", 0.5, 0.6667, 0.1085], ["Si", 0.5, 0.1667, 0.1085], ["Si", 0.6667, 0.5, 0.1085], ["Si", 0.8333, 0.8333, 0.1085], ["Si", 0.6667, 1.0, 0.1085], ["Si", 0.8333, 0.3333, 0.1085], ["Si", 0.0, 0.6667, 0.1085], ["Si", 0.0, 0.1667, 0.1085], ["C", 0.1667, 0.6667, 0.1221], ["C", 0.3333, 0.0, 0.1221], ["C", 0.1667, 0.1667, 0.1221], ["C", 0.3333, 0.5, 0.1221], ["C", 0.5, 0.8333, 0.1221], ["C", 0.5, 0.3333, 0.1221], ["C", 0.6667, 0.6667, 0.1221], ["C", 0.8333, 0.0, 0.1221], ["C", 0.6667, 0.1667, 0.1221], ["C", 0.8333, 0.5, 0.1221], ["C", 0.0, 0.8333, 0.1221], ["C", 0.0, 0.3333, 0.1221], ["Si", 0.1667, 0.6667, 0.1628], ["Si", 0.3333, 0.0, 0.1628], ["Si", 0.1667, 0.1667, 0.1628], ["Si", 0.3333, 0.5, 0.1628], ["Si", 0.5, 0.8333, 0.1628], ["Si", 0.5, 0.3333, 0.1628], ["Si", 0.6667, 0.6667, 0.1628], ["Si", 0.8333, 0.0, 0.1628], ["Si", 0.6667, 0.1667, 0.1628], ["Si", 0.8333, 0.5, 0.1628], ["Si", 0.0, 0.8333, 0.1628], ["Si", 0.0, 0.3333, 0.1628], ["C", 1.0, 0.5, 0.1762], ["C", 0.1667, 0.8333, 0.1762], ["C", 0.0, 0.0, 0.1762], ["C", 0.1667, 0.3333, 0.1762], ["C", 0.3333, 0.6667, 0.1762], ["C", 0.3333, 0.1667, 0.1762], ["C", 0.5, 0.5, 0.1762], ["C", 0.6667, 0.8333, 0.1762], ["C", 0.5, 1.0, 0.1762], ["C", 0.6667, 0.3333, 0.1762], ["C", 0.8333, 0.6667, 0.1762], ["C", 0.8333, 0.1667, 0.1762], ["Si", 1.0, 0.5, 0.217], ["Si", 0.1667, 0.8333, 0.217], ["Si", 0.0, 0.0, 0.217], ["Si", 0.1667, 0.3333, 0.217], ["Si", 0.3333, 0.6667, 0.217], ["Si", 0.3333, 0.1667, 0.217], ["Si", 0.5, 0.5, 0.217], ["Si", 0.6667, 0.8333, 0.217], ["Si", 0.5, 1.0, 0.217], ["Si", 0.6667, 0.3333, 0.217], ["Si", 0.8333, 0.6667, 0.217], ["Si", 0.8333, 0.1667, 0.217], ["C", 0.1667, 0.6667, 0.2306], ["C", 0.3333, 0.0, 0.2306], ["C", 0.1667, 0.1667, 0.2306], ["C", 0.3333, 0.5, 0.2306], ["C", 0.5, 0.8333, 0.2306], ["C", 0.5, 0.3333, 0.2306], ["C", 0.6667, 0.6667, 0.2306], ["C", 0.8333, 0.0, 0.2306], ["C", 0.6667, 0.1667, 0.2306], ["C", 0.8333, 0.5, 0.2306], ["C", 0.0, 0.8333, 0.2306], ["C", 0.0, 0.3333, 0.2306], ["H", 0.1667, 0.6667, 0.2537], ["H", 0.3333, 0.0, 0.2537], ["H", 0.1667, 0.1667, 0.2537], ["H", 0.3333, 0.5, 0.2537], ["H", 0.5, 0.8333, 0.2537], ["H", 0.5, 0.3333, 0.2537], ["H", 0.6667, 0.6667, 0.2537], ["H", 0.8333, 0.0, 0.2537], ["H", 0.6667, 0.1667, 0.2537], ["H", 0.8333, 0.5, 0.2537], ["H", 0.0, 0.8333, 0.2537], ["H", 0.0, 0.3333, 0.2537], ["La", 0.8936, 0.0238, 0.8594], ["La", 0.8325, 0.8751, 0.7222], ["O", 0.52, 0.1817, 0.9025], ["O", 0.1455, 0.8054, 0.6252], ["O", 0.2523, 0.1165, 0.8017], ["La", 0.2817, 0.9521, 0.6594], ["O", 0.483, 0.5046, 0.9649], ["O", 0.1712, 0.8315, 0.9665], ["O", 0.1214, 0.1884, 0.8837], ["La", 0.9977, 0.1189, 0.6626], ["O", 0.0937, 0.9011, 0.7462], ["O", 0.8364, 0.8897, 0.9033], ["O", 0.962, 0.4822, 0.6918], ["La", 0.4619, 0.3176, 0.9297], ["La", 0.6655, 0.4905, 0.7499], ["O", 0.5265, 0.2055, 0.7387], ["O", 0.8034, 0.1301, 0.6866], ["O", 0.2732, 0.7648, 0.6964], ["O", 0.7192, 0.1202, 0.8686], ["La", 0.2358, 0.4602, 0.8716], ["O", 0.251, 0.9171, 0.9174], ["O", 0.513, 0.5349, 0.6266], ["O", 0.6588, 0.363, 0.6276], ["La", 0.9084, 0.2722, 0.7283], ["O", 0.4926, 0.6483, 0.8676], ["O", 0.8413, 0.1753, 0.9631], ["O", 0.9881, 0.5121, 0.9652], ["O", 0.9753, 0.4862, 0.627], ["La", 0.2349, 0.3453, 0.7958], ["La", 0.2798, 0.1288, 0.855], ["La", 0.6943, 0.9239, 0.7913], ["La", 0.0025, 0.8557, 0.9307], ["O", 0.2318, 0.7026, 0.8705], ["La", 0.4556, 0.9475, 0.8869], ["O", 0.3399, 0.6756, 0.6268], ["La", 0.6049, 0.6896, 0.9155], ["O", 0.5732, 0.7766, 0.7118], ["O", 0.1727, 0.3321, 0.6292], ["Be", 0.5831, 0.7734, 0.8476], ["O", 0.056, 0.691, 0.8115], ["Be", 0.4915, 0.8326, 0.9534], ["O", 0.9271, 0.6023, 0.9178], ["Be", 0.8586, 0.5357, 0.9511], ["O", 0.0222, 0.3999, 0.9034], ["O", 0.0581, 0.9218, 0.8501], ["Be", 0.6231, 0.0796, 0.8388], ["O", 0.6022, 0.3911, 0.6933], ["Be", 0.3116, 0.9665, 0.951], ["O", 0.7385, 0.04, 0.7471], ["La", 0.8811, 0.4109, 0.8063], ["La", 0.768, 0.3428, 0.8935], ["O", 0.9851, 0.9744, 0.6246], ["O", 0.6164, 0.4833, 0.895], ["O", 0.7024, 0.1543, 0.8094], ["O", 0.6338, 0.8304, 0.9643], ["Be", 0.3342, 0.498, 0.9538], ["La", 0.4862, 0.145, 0.7907], ["La", 0.0224, 0.6986, 0.8621], ["La", 0.6928, 0.1884, 0.651], ["O", 0.4947, 0.9898, 0.628], ["O", 0.8584, 0.4522, 0.7569], ["Be", 0.5481, 0.2406, 0.7062], ["La", 0.4067, 0.3422, 0.6574], ["O", 0.4593, 0.9601, 0.9646], ["O", 0.3975, 0.599, 0.7887], ["La", 0.0161, 0.8925, 0.7953], ["O", 0.501, 0.107, 0.6867], ["O", 0.4622, 0.7984, 0.9209], ["O", 0.0055, 0.0145, 0.9645], ["La", 0.1565, 0.5352, 0.6597], ["O", 0.8477, 0.6561, 0.7157], ["O", 0.7782, 0.7729, 0.7683], ["O", 0.4282, 0.8989, 0.7729], ["O", 0.7243, 0.7822, 0.8364], ["O", 0.1326, 0.479, 0.7466], ["O", 0.8176, 0.4756, 0.8512], ["O", 0.189, 0.3568, 0.9664], ["La", 0.8197, 0.5697, 0.6676], ["O", 0.5445, 0.8861, 0.8365], ["La", 0.3006, 0.718, 0.8112], ["O", 0.6911, 0.3782, 0.961], ["La", 0.2355, 0.1353, 0.7302], ["O", 0.127, 0.4528, 0.8233], ["O", 0.0276, 0.1375, 0.7201], ["La", 0.0136, 0.212, 0.9311], ["O", 0.8208, 0.8293, 0.67], ["O", 0.2214, 0.1221, 0.6809], ["O", 0.3319, 0.151, 0.6257], ["O", 0.4669, 0.0835, 0.8412], ["Be", 0.8371, 0.8317, 0.6357], ["La", 0.5141, 0.9569, 0.725], ["O", 0.6387, 0.4067, 0.7984], ["La", 0.3656, 0.5681, 0.7337], ["O", 0.3385, 0.6538, 0.9668], ["La", 0.6118, 0.5207, 0.8423], ["O", 0.697, 0.8436, 0.6233], ["O", 0.3715, 0.3685, 0.7506], ["O", 0.8414, 0.6678, 0.9648], ["O", 0.8578, 0.1584, 0.6254], ["O", 0.8321, 0.6875, 0.6242], ["O", 0.9402, 0.0589, 0.808], ["La", 0.172, 0.6361, 0.9281], ["O", 0.347, 0.506, 0.6824], ["La", 0.0581, 0.66, 0.7315], ["La", 0.538, 0.7359, 0.6603], ["O", 0.3299, 0.1256, 0.9643], ["O", 0.3291, 0.4812, 0.9201], ["O", 0.3537, 0.3635, 0.8401]]}, "structure_after_r2scan": {"lattice_angstrom": [[9.228, 5.328, 0.0], [-9.228, 5.328, 0.0], [0.0, 0.0, 46.41]], "sites_fractional": [["Si", 0.9932, 0.4948, 0.5912], ["Si", 0.1618, 0.8269, 0.591], ["Si", 0.9992, 0.9952, 0.5884], ["Si", 0.1681, 0.3312, 0.5923], ["Si", 0.3316, 0.6666, 0.5915], ["Si", 0.3317, 0.1611, 0.5906], ["Si", 0.502, 0.5075, 0.5908], ["Si", 0.6713, 0.8345, 0.5885], ["Si", 0.5015, 0.9983, 0.5921], ["Si", 0.6638, 0.3408, 0.5917], ["Si", 0.8335, 0.6689, 0.5892], ["Si", 0.841, 0.163, 0.5898], ["C", 0.1636, 0.662, 0.5777], ["C", 0.3336, 0.9957, 0.5777], ["C", 0.1667, 0.1651, 0.5776], ["C", 0.3321, 0.5002, 0.578], ["C", 0.5007, 0.8327, 0.5778], ["C", 0.4965, 0.3344, 0.5778], ["C", 0.6671, 0.6669, 0.5756], ["C", 0.835, 0.9985, 0.5749], ["C", 0.6696, 0.1698, 0.5796], ["C", 0.8314, 0.5006, 0.5771], ["C", 0.001, 0.8313, 0.5756], ["C", 0.0029, 0.3333, 0.5774], ["Si", 0.1659, 0.6654, 0.5367], ["Si", 0.3332, 0.9988, 0.5367], ["Si", 0.1667, 0.1668, 0.5365], ["Si", 0.3326, 0.4998, 0.5368], ["Si", 0.4997, 0.8331, 0.5366], ["Si", 0.4993, 0.3337, 0.5367], ["Si", 0.6665, 0.6663, 0.5357], ["Si", 0.8336, 0.9998, 0.5353], ["Si", 0.6671, 0.1675, 0.5372], ["Si", 0.833, 0.5, 0.5363], ["Si", 0.0004, 0.8328, 0.5357], ["Si", 0.0012, 0.3337, 0.5366], ["C", 0.1667, 0.5, 0.5228], ["C", 0.3333, 0.8333, 0.5228], ["C", 0.1667, 1.0, 0.5228], ["C", 0.3333, 0.3333, 0.5228], ["C", 0.5, 0.6667, 0.5228], ["C", 0.5, 0.1667, 0.5228], ["C", 0.6667, 0.5, 0.5228], ["C", 0.8333, 0.8333, 0.5228], ["C", 0.6667, 1.0, 0.5228], ["C", 0.8333, 0.3333, 0.5228], ["C", 0.0, 0.6667, 0.5228], ["C", 0.0, 0.1667, 0.5228], ["Si", 0.1667, 0.5, 0.482], ["Si", 0.3333, 0.8333, 0.482], ["Si", 0.1667, 1.0, 0.482], ["Si", 0.3333, 0.3333, 0.482], ["Si", 0.5, 0.6667, 0.482], ["Si", 0.5, 0.1667, 0.482], ["Si", 0.6667, 0.5, 0.482], ["Si", 0.8333, 0.8333, 0.482], ["Si", 0.6667, 1.0, 0.482], ["Si", 0.8333, 0.3333, 0.482], ["Si", 0.0, 0.6667, 0.482], ["Si", 0.0, 0.1667, 0.482], ["C", 0.1667, 0.6667, 0.4684], ["C", 0.3333, 0.0, 0.4684], ["C", 0.1667, 0.1667, 0.4684], ["C", 0.3333, 0.5, 0.4684], ["C", 0.5, 0.8333, 0.4684], ["C", 0.5, 0.3333, 0.4684], ["C", 0.6667, 0.6667, 0.4684], ["C", 0.8333, 0.0, 0.4684], ["C", 0.6667, 0.1667, 0.4684], ["C", 0.8333, 0.5, 0.4684], ["C", 0.0, 0.8333, 0.4684], ["C", 0.0, 0.3333, 0.4684], ["Si", 0.1667, 0.6667, 0.4277], ["Si", 0.3333, 0.0, 0.4277], ["Si", 0.1667, 0.1667, 0.4277], ["Si", 0.3333, 0.5, 0.4277], ["Si", 0.5, 0.8333, 0.4277], ["Si", 0.5, 0.3333, 0.4277], ["Si", 0.6667, 0.6667, 0.4277], ["Si", 0.8333, 0.0, 0.4277], ["Si", 0.6667, 0.1667, 0.4277], ["Si", 0.8333, 0.5, 0.4277], ["Si", 0.0, 0.8333, 0.4277], ["Si", 0.0, 0.3333, 0.4277], ["C", 1.0, 0.5, 0.4143], ["C", 0.1667, 0.8333, 0.4143], ["C", 0.0, 0.0, 0.4143], ["C", 0.1667, 0.3333, 0.4143], ["C", 0.3333, 0.6667, 0.4143], ["C", 0.3333, 0.1667, 0.4143], ["C", 0.5, 0.5, 0.4143], ["C", 0.6667, 0.8333, 0.4143], ["C", 0.5, 1.0, 0.4143], ["C", 0.6667, 0.3333, 0.4143], ["C", 0.8333, 0.6667, 0.4143], ["C", 0.8333, 0.1667, 0.4143], ["Si", 1.0, 0.5, 0.3735], ["Si", 0.1667, 0.8333, 0.3735], ["Si", 0.0, 0.0, 0.3735], ["Si", 0.1667, 0.3333, 0.3735], ["Si", 0.3333, 0.6667, 0.3735], ["Si", 0.3333, 0.1667, 0.3735], ["Si", 0.5, 0.5, 0.3735], ["Si", 0.6667, 0.8333, 0.3735], ["Si", 0.5, 1.0, 0.3735], ["Si", 0.6667, 0.3333, 0.3735], ["Si", 0.8333, 0.6667, 0.3735], ["Si", 0.8333, 0.1667, 0.3735], ["C", 0.1667, 0.6667, 0.3599], ["C", 0.3333, 0.0, 0.3599], ["C", 0.1667, 0.1667, 0.3599], ["C", 0.3333, 0.5, 0.3599], ["C", 0.5, 0.8333, 0.3599], ["C", 0.5, 0.3333, 0.3599], ["C", 0.6667, 0.6667, 0.3599], ["C", 0.8333, 0.0, 0.3599], ["C", 0.6667, 0.1667, 0.3599], ["C", 0.8333, 0.5, 0.3599], ["C", 0.0, 0.8333, 0.3599], ["C", 0.0, 0.3333, 0.3599], ["H", 0.1667, 0.6667, 0.3368], ["H", 0.3333, 0.0, 0.3368], ["H", 0.1667, 0.1667, 0.3368], ["H", 0.3333, 0.5, 0.3368], ["H", 0.5, 0.8333, 0.3368], ["H", 0.5, 0.3333, 0.3368], ["H", 0.6667, 0.6667, 0.3368], ["H", 0.8333, 0.0, 0.3368], ["H", 0.6667, 0.1667, 0.3368], ["H", 0.8333, 0.5, 0.3368], ["H", 0.0, 0.8333, 0.3368], ["H", 0.0, 0.3333, 0.3368], ["Si", 0.9973, 0.5001, 0.0004], ["Si", 0.1646, 0.8302, 0.0019], ["Si", 0.9991, 0.0029, 0.9996], ["Si", 0.1684, 0.3355, 0.0015], ["Si", 0.3322, 0.6638, 0.0025], ["Si", 0.3307, 0.1579, 0.9993], ["Si", 0.4991, 0.5014, 0.0004], ["Si", 0.6625, 0.8338, 0.9994], ["Si", 0.4936, 0.9952, 0.9999], ["Si", 0.6707, 0.3402, 0.9964], ["Si", 0.8331, 0.6684, 0.0003], ["Si", 0.8321, 0.167, 0.9977], ["C", 0.1651, 0.664, 0.0142], ["C", 0.3313, 0.997, 0.0147], ["C", 0.1679, 0.1668, 0.013], ["C", 0.3341, 0.4996, 0.0152], ["C", 0.4982, 0.8331, 0.0144], ["C", 0.4992, 0.3315, 0.0112], ["C", 0.6662, 0.668, 0.0129], ["C", 0.831, 0.0002, 0.0126], ["C", 0.6639, 0.1677, 0.0105], ["C", 0.8317, 0.5008, 0.0136], ["C", 0.999, 0.835, 0.0134], ["C", 0.9986, 0.3329, 0.013], ["Si", 0.1662, 0.6659, 0.0547], ["Si", 0.3333, 0.9996, 0.0547], ["Si", 0.1671, 0.1665, 0.054], ["Si", 0.3335, 0.4998, 0.0551], ["Si", 0.4999, 0.8336, 0.0546], ["Si", 0.5001, 0.3326, 0.0533], ["Si", 0.6667, 0.6671, 0.054], ["Si", 0.8327, 1.0, 0.0536], ["Si", 0.6662, 0.1672, 0.053], ["Si", 0.8325, 0.4995, 0.0541], ["Si", 0.9995, 0.8337, 0.0542], ["Si", 0.9993, 0.333, 0.0539], ["C", 0.1667, 0.5, 0.0677], ["C", 0.3333, 0.8333, 0.0677], ["C", 0.1667, 1.0, 0.0677], ["C", 0.3333, 0.3333, 0.0677], ["C", 0.5, 0.6667, 0.0677], ["C", 0.5, 0.1667, 0.0677], ["C", 0.6667, 0.5, 0.0677], ["C", 0.8333, 0.8333, 0.0677], ["C", 0.6667, 1.0, 0.0677], ["C", 0.8333, 0.3333, 0.0677], ["C", 0.0, 0.6667, 0.0677], ["C", 0.0, 0.1667, 0.0677], ["Si", 0.1667, 0.5, 0.1085], ["Si", 0.3333, 0.8333, 0.1085], ["Si", 0.1667, 1.0, 0.1085], ["Si", 0.3333, 0.3333, 0.1085], ["Si", 0.5, 0.6667, 0.1085], ["Si", 0.5, 0.1667, 0.1085], ["Si", 0.6667, 0.5, 0.1085], ["Si", 0.8333, 0.8333, 0.1085], ["Si", 0.6667, 1.0, 0.1085], ["Si", 0.8333, 0.3333, 0.1085], ["Si", 0.0, 0.6667, 0.1085], ["Si", 0.0, 0.1667, 0.1085], ["C", 0.1667, 0.6667, 0.1221], ["C", 0.3333, 0.0, 0.1221], ["C", 0.1667, 0.1667, 0.1221], ["C", 0.3333, 0.5, 0.1221], ["C", 0.5, 0.8333, 0.1221], ["C", 0.5, 0.3333, 0.1221], ["C", 0.6667, 0.6667, 0.1221], ["C", 0.8333, 0.0, 0.1221], ["C", 0.6667, 0.1667, 0.1221], ["C", 0.8333, 0.5, 0.1221], ["C", 0.0, 0.8333, 0.1221], ["C", 0.0, 0.3333, 0.1221], ["Si", 0.1667, 0.6667, 0.1628], ["Si", 0.3333, 0.0, 0.1628], ["Si", 0.1667, 0.1667, 0.1628], ["Si", 0.3333, 0.5, 0.1628], ["Si", 0.5, 0.8333, 0.1628], ["Si", 0.5, 0.3333, 0.1628], ["Si", 0.6667, 0.6667, 0.1628], ["Si", 0.8333, 0.0, 0.1628], ["Si", 0.6667, 0.1667, 0.1628], ["Si", 0.8333, 0.5, 0.1628], ["Si", 0.0, 0.8333, 0.1628], ["Si", 0.0, 0.3333, 0.1628], ["C", 1.0, 0.5, 0.1762], ["C", 0.1667, 0.8333, 0.1762], ["C", 0.0, 0.0, 0.1762], ["C", 0.1667, 0.3333, 0.1762], ["C", 0.3333, 0.6667, 0.1762], ["C", 0.3333, 0.1667, 0.1762], ["C", 0.5, 0.5, 0.1762], ["C", 0.6667, 0.8333, 0.1762], ["C", 0.5, 1.0, 0.1762], ["C", 0.6667, 0.3333, 0.1762], ["C", 0.8333, 0.6667, 0.1762], ["C", 0.8333, 0.1667, 0.1762], ["Si", 1.0, 0.5, 0.217], ["Si", 0.1667, 0.8333, 0.217], ["Si", 0.0, 0.0, 0.217], ["Si", 0.1667, 0.3333, 0.217], ["Si", 0.3333, 0.6667, 0.217], ["Si", 0.3333, 0.1667, 0.217], ["Si", 0.5, 0.5, 0.217], ["Si", 0.6667, 0.8333, 0.217], ["Si", 0.5, 1.0, 0.217], ["Si", 0.6667, 0.3333, 0.217], ["Si", 0.8333, 0.6667, 0.217], ["Si", 0.8333, 0.1667, 0.217], ["C", 0.1667, 0.6667, 0.2306], ["C", 0.3333, 0.0, 0.2306], ["C", 0.1667, 0.1667, 0.2306], ["C", 0.3333, 0.5, 0.2306], ["C", 0.5, 0.8333, 0.2306], ["C", 0.5, 0.3333, 0.2306], ["C", 0.6667, 0.6667, 0.2306], ["C", 0.8333, 0.0, 0.2306], ["C", 0.6667, 0.1667, 0.2306], ["C", 0.8333, 0.5, 0.2306], ["C", 0.0, 0.8333, 0.2306], ["C", 0.0, 0.3333, 0.2306], ["H", 0.1667, 0.6667, 0.2537], ["H", 0.3333, 0.0, 0.2537], ["H", 0.1667, 0.1667, 0.2537], ["H", 0.3333, 0.5, 0.2537], ["H", 0.5, 0.8333, 0.2537], ["H", 0.5, 0.3333, 0.2537], ["H", 0.6667, 0.6667, 0.2537], ["H", 0.8333, 0.0, 0.2537], ["H", 0.6667, 0.1667, 0.2537], ["H", 0.8333, 0.5, 0.2537], ["H", 0.0, 0.8333, 0.2537], ["H", 0.0, 0.3333, 0.2537], ["La", 0.902, 0.0246, 0.8594], ["La", 0.8416, 0.8738, 0.7226], ["O", 0.4934, 0.1846, 0.8964], ["O", 0.1505, 0.8136, 0.626], ["O", 0.2604, 0.1232, 0.7968], ["La", 0.3071, 0.9503, 0.6591], ["O", 0.4844, 0.5057, 0.9649], ["O", 0.1716, 0.8301, 0.9665], ["O", 0.1322, 0.1906, 0.8853], ["La", 0.0266, 0.1181, 0.6619], ["O", 0.1027, 0.8964, 0.7468], ["O", 0.8422, 0.8921, 0.9033], ["O", 0.986, 0.5218, 0.691], ["La", 0.4581, 0.3185, 0.93], ["La", 0.6743, 0.4909, 0.7512], ["O", 0.528, 0.1972, 0.7385], ["O", 0.9062, 0.2289, 0.6815], ["O", 0.2927, 0.7774, 0.6996], ["O", 0.7198, 0.1258, 0.8704], ["La", 0.2414, 0.459, 0.8719], ["O", 0.2517, 0.911, 0.9177], ["O", 0.5099, 0.5317, 0.6262], ["O", 0.6566, 0.3586, 0.6272], ["La", 0.927, 0.2727, 0.7299], ["O", 0.4995, 0.6499, 0.8684], ["O", 0.841, 0.1745, 0.9628], ["O", 0.9882, 0.5122, 0.9652], ["O", 0.97, 0.4779, 0.6265], ["La", 0.2569, 0.3575, 0.7955], ["La", 0.2943, 0.1334, 0.8573], ["La", 0.7002, 0.9193, 0.7912], ["La", 0.0059, 0.8557, 0.9313], ["O", 0.2395, 0.704, 0.8706], ["La", 0.4584, 0.9461, 0.887], ["O", 0.3319, 0.6716, 0.6274], ["La", 0.6105, 0.692, 0.9172], ["O", 0.5812, 0.7758, 0.7105], ["O", 0.1726, 0.3263, 0.6284], ["Be", 0.5977, 0.7736, 0.8489], ["O", 0.0657, 0.6935, 0.8128], ["Be", 0.4934, 0.8328, 0.9538], ["O", 0.9316, 0.6035, 0.9181], ["Be", 0.8602, 0.5367, 0.9514], ["O", 0.0228, 0.3989, 0.9031], ["O", 0.0691, 0.9286, 0.8508], ["Be", 0.6309, 0.0754, 0.8395], ["O", 0.6167, 0.3816, 0.6922], ["Be", 0.3121, 0.964, 0.9514], ["O", 0.7469, 0.0368, 0.7456], ["La", 0.8916, 0.4127, 0.8075], ["La", 0.7683, 0.3456, 0.8947], ["O", 0.9834, 0.9723, 0.6234], ["O", 0.6255, 0.4886, 0.897], ["O", 0.7124, 0.1566, 0.8108], ["O", 0.6353, 0.8305, 0.9645], ["Be", 0.3356, 0.4976, 0.9542], ["La", 0.4967, 0.1462, 0.7914], ["La", 0.0301, 0.7033, 0.8628], ["La", 0.7222, 0.2077, 0.6505], ["O", 0.5077, 0.9966, 0.6279], ["O", 0.8668, 0.4479, 0.7579], ["Be", 0.5641, 0.233, 0.7062], ["La", 0.4246, 0.3413, 0.6573], ["O", 0.4603, 0.9601, 0.9644], ["O", 0.4156, 0.608, 0.7909], ["La", 0.0285, 0.8965, 0.7958], ["O", 0.5406, 0.1017, 0.6873], ["O", 0.4667, 0.8002, 0.9211], ["O", 0.0055, 0.0145, 0.9644], ["La", 0.1437, 0.5065, 0.6591], ["O", 0.8495, 0.6563, 0.7167], ["O", 0.7859, 0.7712, 0.7692], ["O", 0.4383, 0.9013, 0.7756], ["O", 0.7368, 0.7777, 0.8377], ["O", 0.1454, 0.4758, 0.7479], ["O", 0.8257, 0.4776, 0.8527], ["O", 0.189, 0.3565, 0.9661], ["La", 0.8286, 0.5801, 0.6682], ["O", 0.5682, 0.8921, 0.8382], ["La", 0.3124, 0.7236, 0.813], ["O", 0.6906, 0.376, 0.9606], ["La", 0.2493, 0.1342, 0.7325], ["O", 0.1361, 0.4518, 0.8237], ["O", 0.0376, 0.1289, 0.7216], ["La", 0.0131, 0.2085, 0.9313], ["O", 0.834, 0.8384, 0.6701], ["O", 0.2491, 0.1199, 0.6827], ["O", 0.3296, 0.1495, 0.6258], ["O", 0.4588, 0.0601, 0.8397], ["Be", 0.8385, 0.8335, 0.6356], ["La", 0.5101, 0.9473, 0.7269], ["O", 0.647, 0.4082, 0.7998], ["La", 0.375, 0.568, 0.7318], ["O", 0.3402, 0.654, 0.9667], ["La", 0.6202, 0.522, 0.8438], ["O", 0.6957, 0.8401, 0.6236], ["O", 0.3932, 0.3797, 0.7503], ["O", 0.8399, 0.6669, 0.9646], ["O", 0.8597, 0.15, 0.6244], ["O", 0.8312, 0.687, 0.6242], ["O", 0.941, 0.053, 0.809], ["La", 0.1737, 0.6346, 0.9285], ["O", 0.352, 0.5001, 0.6822], ["La", 0.0673, 0.6632, 0.7321], ["La", 0.5325, 0.7316, 0.6594], ["O", 0.3304, 0.1244, 0.9639], ["O", 0.3336, 0.4823, 0.9205], ["O", 0.3633, 0.3631, 0.8412]]}, "definitions": "The barrier for holes is the channel's valence edge less the insulator's, and that for electrons is the insulator's conduction edge less the channel's. By our own rule, the glass's valence edge passes over one filled level for every 20 anions, which in oxides usually puts it 0.2 to 0.7 eV under the highest, and with nitrogen can put it further. Its conduction edge passes over up to as many empty levels that are spread over fewer than ten atoms.", "run_times": ["r²SCAN and HSE06 on the channel's crystal (8 atoms): 8 s on 16 vCPUs (Intel Xeon).", "melt, quench and vibrations of the glass with PET-MAD, 6 runs (96 atoms): 1,559 to 2,398 s each on 4 vCPUs (AMD EPYC).", "r²SCAN relaxation of the glass in the DFT code, 6 runs (96 atoms): 263 to 1,312 s each on 16 vCPUs (Intel Xeon).", "levels of the glass in the DFT code, once with HSE06 and twice with dielectric-dependent PBE0, 6 runs (96 atoms): 370 to 572 s each on 16 vCPUs (Intel Xeon).", "melt and quench of the insulator on the channel with PET-MAD, 10 runs (276 atoms): 1,299 to 2,376 s each on 16 vCPUs (AMD EPYC).", "r²SCAN relaxation of the stack in the DFT code, 10 runs (372 atoms): 237 to 580 s each on 16 vCPUs (Intel Xeon)."]}